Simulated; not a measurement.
{"formula": "CsCdNpS3", "space_group": "Cmcm", "property": "relaxed structure and formation energy", "method": {"name": "r²SCAN+rVV10", "program": "dft", "known_error": "On compounds of Pa to Cm in our tests, with or without rVV10, it missed over 50 measured formation enthalpies by 0.07 to 0.08 eV per atom and 147 volumes by 2.2% on average."}, "notes": ["A learned potential took the relaxation's first steps, and DFT finished it. No distortion of lower symmetry was looked for, except any that an order of spins or orbitals brings, so the crystal may be unstable against one.", "The values with spin–orbit coupling rest on a further run, with no atom moved and the spins started along c. All the others leave it out. With Pa to Cm we haven't tested the coupling's effect on the formation energy against measurement, and it can differ much between functionals and between programs.", "The hull is built from a list of measured and predicted phases of these elements, in the same method. Most of those were relaxed by a learned potential and then loosely by DFT, which in a few left the potential's cell as it was.", "In our tests the cohesive energies of Th to Cm missed by up to 1 eV per atom.", "A label such as S1 counts that element's sites, in the structure's order.", "The formation energy is relative to bcc Cs, hcp Cd, α-Np and orthorhombic S₈.", "Our list of phases has no other structure of this formula, so none was compared.", "A partly filled 5f shell has several states in r²SCAN, and a calculation can end in one that is up to 0.1 eV per atom above the lowest, with another gap and another ranking of the magnetic orders.", "The moments on neptunium are the spins alone, without the orbital moment, which opposes the spin and is usually as large or larger. The real moments on neptunium, and their order, may be quite different, or they may vanish.", "Neptunium has no stable isotope, so this crystal is radioactive.", "With spin–orbit coupling a gap in r²SCAN+rVV10 is usually too narrow, so it needn't be nearer the real one than the gap without.", "r²SCAN+rVV10 can choose the wrong magnetic order, or give one to a crystal that really has none."], "structure": {"cell": {"a": 4.224, "b": 15.237, "c": 10.952}, "sites": [["Cs", "4c", 0, 0.2612, 0.25], ["Cd", "4c", 0, 0.5433, 0.25], ["Np", "4a", 0, 0, 0], ["S", "4c", 0, 0.9444, 0.25], ["S", "8f", 0, 0.3802, 0.5499]], "relaxed_in": "r²SCAN+rVV10", "before_relaxation": {"source": "a calculated one from the Open Quantum Materials Database", "space_group": "Cmcm", "cell": {"a": 4.228, "b": 15.598, "c": 10.824}, "sites": [["Cs", "4c", 0, 0.2591, 0.25], ["Cd", "4c", 0, 0.5378, 0.25], ["Np", "4a", 0, 0, 0], ["S", "4c", 0, 0.9418, 0.25], ["S", "8f", 0, 0.3852, 0.5467]]}}, "values": {"formation_energy_eV_per_atom": -1.544, "energy_above_hull_meV_per_atom": 14, "cohesive_energy_eV_per_atom": 4.25, "band_gap_eV": 1.29, "gap_is_direct": true, "least_direct_gap_eV": 1.29, "density_g_per_cm3": 5.45, "volume_Å3_per_atom": 29.37, "magnetic_order": "antiferromagnetic", "kind_of_order_is_decided_in_this_method": true, "net_moment_μB_per_formula_unit": 0.0, "formation_energy_with_spin_orbit_eV_per_atom": -1.508, "band_gap_with_spin_orbit_eV": 1.17, "dimensions_of_bonding": 3, "is_polar": false, "nearest_neighbours_Å": {"Cd–S": 2.48, "Np–S": 2.84, "Cs–S": 3.5}, "neighbours": {"Cs": "8 S (2 at 3.50, 4 at 3.73 and 2 at 3.75 Å)", "Cd": "4 S (2 at 2.48 and 2 at 2.59 Å) [CdS₄ tetrahedron, angles 106 to 124°]", "Np": "6 S (4 at 2.84 and 2 at 2.87 Å) [NpS₆ octahedron, angles 84 to 96°]", "S1": "2 Cd at 2.59 Å (109° apart), 2 Np at 2.87 Å and 2 Cs at 3.50 Å", "S2": "1 Cd at 2.48 Å, 2 Np at 2.84 Å and 3 Cs (2 at 3.73 and 1 at 3.75 Å)"}, "shortest_distances_of_other_pairs_Å": {"Cd–Np": 3.52, "Cs–Cd": 3.93}, "lowest_mixture_of_other_formulas": [{"formula": "Cs2Cd3S4", "space_group": "Ibam", "share_of_atoms": 0.5, "formation_energy_eV_per_atom": -1.071, "structure_is_by_analogy": true}, {"formula": "Np2S3", "space_group": "Pnma", "share_of_atoms": 0.278, "formation_energy_eV_per_atom": -2.137, "structure_is_from": "the Materials Project"}, {"formula": "CsNpS2", "space_group": "P6_3/mmc", "share_of_atoms": 0.222, "formation_energy_eV_per_atom": -1.926, "structure_is_from": "Alexandria"}], "energy_above_that_mixture_meV_per_atom": 14}, "notes_on_the_results": {"notes": ["Through its 4 S, Cd shares edges with 4 Np, and corners with 2 Cd (Cd–S–Cd 109°). Through its 6 S, Np shares edges with 4 Cd and 2 Np, and corners with 2 Np (Np–S–Np 146°). That count leaves out Cs.", "Its gap is called direct or indirect in the zone of the magnetic cell, which is twice as large as the crystal's primitive cell and folds its bands. r²SCAN puts the filled 5f levels of neptunium too high and the empty ones too low, so the real gap may be much wider than r²SCAN's."]}, "run_times": {"relaxation_and_ground_state": ["The learned potential PET-OMat, first guess at the structure, which DFT may not use (12 atoms): 8 s on 4 vCPUs (Intel Xeon).", "r²SCAN+rVV10 single point, 3 runs (12 atoms, 48 k-points, spin-polarised): from 57 s (light settings) to 3.1 min on 4 vCPUs (Intel Xeon), summing to 5.5 min.", "r²SCAN+rVV10 single point, 12 runs (spin-polarised): from 19 s (12 atoms, 48 k-points, light settings) to 10 min (24 atoms, 60 k-points) on 16 vCPUs (Intel Xeon), summing to 21 min.", "r²SCAN+rVV10 relaxation (12 atoms, 81 k-points, spin-polarised, 9 steps): 3.1 min on 16 vCPUs (Intel Xeon).", "r²SCAN+rVV10 single point with band energies, 3 runs (24 atoms, spin-polarised): from 72 s (8 k-points, bands at 14 k-points) to 2.8 min (60 k-points, bands at 68 k-points) on 16 vCPUs (Intel Xeon), summing to 5.9 min.", "r²SCAN+rVV10+SOC single point with band energies, 2 runs (24 atoms, 8 k-points): 32 min (bands at 14 k-points) and 75 min (with a search for the band edges over many further k-points) on 16 vCPUs (Intel Xeon).", "Together these used 37 vCPU-hours."]}}